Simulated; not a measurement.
{"formula": "MgNi2Ir", "space_group": "Cmmm", "property": "electric field gradients and quadrupole couplings", "method": {"name": "r²SCAN", "program": "our DFT code", "known_error": "These runs use's own PAW data, which differ from the ground state's."}, "notes": ["The gradients are for atoms at rest. Vzz is the tensor's principal value of largest size. A coupling is the size of eQVzz/h, for the isotope's tabulated quadrupole moment Q (Stone, IAEA, INDC(NDS)-0833, 2021).", "Spin–orbit coupling is left out, which can move the gradients at and beside Ir. In our tests it moved some heavy elements' by next to nothing, and Bi's in Bi₂Se₃ by over half."], "caution": "Some of these results are doubtful; see the notes after them.", "structure": {"cell": {"a": 5.315, "b": 7.08, "c": 2.681}, "sites": [["Mg", "2a", 0, 0, 0], ["Ni", "4f", 0.25, 0.25, 0.5], ["Ir", "2b", 0.5, 0, 0]], "relaxed_in": "r²SCAN", "starting_structure": "a calculated one from the Alexandria database"}, "values": {"sites": {"Mg": {"Vzz_1e21_V_per_m2": -1.46, "asymmetry": 0.78, "isotope": "25Mg", "quadrupole_coupling_size_MHz": 7.04, "highest_NQR_line_MHz": 1.93}, "Ni": {"Vzz_1e21_V_per_m2": -2.22, "asymmetry": 0.07, "isotope": "61Ni", "quadrupole_coupling_size_MHz": 8.69, "highest_NQR_line_MHz": 4.35}, "Ir": {"Vzz_1e21_V_per_m2": 1.32, "asymmetry": 0.71, "Vzz_axis": "along a (towards a neighbouring Mg)", "isotope": "191Ir", "quadrupole_coupling_size_MHz": 26.0, "highest_NQR_line_MHz": 14.1}}}, "ground_state": {"method": "r²SCAN", "program": "our DFT code", "energy_above_hull_meV_per_atom": 106, "magnetic_order": "none"}, "notes_on_the_results": {"notes": ["At Ir, a coarser mesh of k-points changes the gradient by 7%.", "By Löwdin's projections in our DFT code, Ir's d orbitals hold 8.16 electrons, and dxy + dx²−y² − (dxz + dyz)/2 − dz² is −0.28, with z along the axis of Vzz. These counts move charge from anions to cations, so they compare only between sites with like neighbours, and to about 0.03 electron. A positive imbalance makes Vzz more positive, but uneven p orbitals, which aren't counted, often outweigh it.", "The gradient at Ir is less sure than the known error says.", "The gradient at Ni is less sure than the known error says. In our repeats of gradients over 0.3 × 10²¹ V/m² that passed our other checks, our DFT code's and VASP's sizes differed by over a quarter at 17 of 48 sites of Ni, against 4% of the sites of most other elements.", "At Mg and Ni, a coarser mesh of k-points may change the gradient by up to a quarter, or by 0.04 × 10²¹ V/m² where it is small."]}, "run_times": {"this_property": ["Our DFT code, r²SCAN single point with electric field gradients (4 atoms, 19,404 k-points): 2.6 min on 4 vCPUs (Intel Xeon).", "Our DFT code, r²SCAN single point with electric field gradients on a coarser k-mesh as a check (4 atoms, 7,680 k-points): 80 s on 4 vCPUs (Intel Xeon).", "Our DFT code, r²SCAN single point (4 atoms, 4,394 k-points, spin-polarised): 88 s on 16 vCPUs (Intel Xeon).", "Together these used 39 vCPU-minutes."]}}